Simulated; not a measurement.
{"material": "amorphous SiO₂/largely crystalline HfO₂ with an oxide layer of 50% Ga and 50% Sc", "family": "dipole layers between amorphous silica and largely crystalline hafnia", "design": {"dopant": "Ga", "codopant": "Sc", "share": 50}, "added_cations_1e14_per_cm2": {"Ga": 3.63, "Sc": 3.63}, "method": "Learned potentials made this structure. NEP89 quenched the two films, and PET-MAD relaxed them, and then, with every mass set to 25 u, melted the middle of the stack at 5000 K, held it at 3200 K for 4.5 ps, cooled it to 1400 K in 9 ps and then to 100 K, and relaxed it. r²SCAN at 500 eV (PAW, Γ point, dipole correction) then relaxed it for up to 12 steps, towards 0.12 eV/Å. Atoms tagged 0 stayed where the potentials put them, and those tagged 2 moved as one body. The undoped stacks' and crystalline oxides' values were calculated beforehand in the DFT code, with the same PAW files. A threshold shift is the vacuum step of a blank, which is the same stack with a layer of HfO₂, less this stack's.", "check_against_measurements": "This method missed its check: for six elements, differences between mean shifts were 0.32 V off, where 0.25 was allowed and predicting no change gives 0.44. That supports a large change's direction, and not its size. The other quantities are unchecked. No measured shift was compared for Ga. Measured with Sc alone, in other stacks: −0.05 V for a whole film of its oxide, with fixed charge taken out (Adachi et al., ECS Transactions 11(4), 157, 2007).", "limits": "There is no silicon channel, gate metal or fixed charge, and the layer was put at the interface by hand. The potentials have no explicit long-range electrostatics. PET-MAD's energies favour large dipoles more than r²SCAN's do, so it probably exaggerates differences between layers. The slab's free faces can set its gap. The melt's height is fixed by an assumed volume for each oxide, which the added thickness mostly repeats.", "note": "This is one small glass. Its step scatters from glass to glass by 0.6 to 1.2 V, depending on the layer, so only the mean of many is a prediction. A state's shares are as the DFT code divides it among the atoms, and another division would give other shares.", "zero_of_the_shifts": "The blank only adds HfO₂ to HfO₂, which should shift nothing, yet its vacuum step lies 0.26 ± 0.05 V from that of the stack with no layer, for an unknown cause. So the zero of these shifts is unsure by about that much, and those from the blank were mostly more negative than the measured ones. This layer's mean shift is negative from the blank and positive from the stack with no layer, so the calculation doesn't show which way it moves a threshold.", "threshold_shift_of_all_cells_V": {"mean": -0.052, "standard_error": 0.061, "cells": 126, "mean_from_the_stack_with_no_layer": 0.207}, "r2SCAN": {"vacuum_step_hafnia_less_silica_eV": -1.577, "slab_gap_eV": 3.466, "highest_filled_state_shares": {"Si": 0.0, "O": 0.94, "Hf": 0.05, "Ga": 0.0, "Sc": 0.0}, "lowest_empty_state_shares": {"Si": 0.0, "O": 0.46, "Hf": 0.23, "Ga": 0.31, "Sc": 0.01}, "threshold_shift_V": -0.218, "largest_force_left_eV_per_angstrom": 0.362, "dopants": {"Ga": {"effective_coordination_number": 3.99, "oxygen_bond_angstrom": 1.869, "share_of_its_oxygens_on_Si": 0.19, "share_of_its_oxygens_on_Hf": 0.81}, "Sc": {"effective_coordination_number": 4.27, "oxygen_bond_angstrom": 2.043, "share_of_its_oxygens_on_Si": 0.42, "share_of_its_oxygens_on_Hf": 0.63}}, "Si_O_Si_bridges": 42, "oxygens_on_one_Si": 12, "O_O_bonds": 0}, "structure_from_the_learned_potentials": {"cell_angstrom": [10.5, 10.5, 29.0], "elements": "Si O O Si O O Si O O O O O O O O O O O Si Si O Si O O O O Si Si O O Si O O Si Si O Si O Si Si O O O O Si Si O O O O O O O Si Si O O O Si Si Si O O Si O O O Si O O O Si O O O O Hf O O O O Hf O O O O Hf O O O O O O Hf O Hf O O Hf O O O O Hf Hf Hf Hf Hf O Hf Hf Hf Hf O Hf Hf Hf O Hf O O O O Hf O Hf O O O O O O O O O O Hf O O Hf O Hf O O Ga O Sc Ga Sc O O Sc O Ga O Ga O O O O O O Sc O", "tags": "00100110100011011001000010011011101100100111100001101101110010010111010111121121111211222212122221221222112121112122112211122111221212221122211211111111111111111111", "positions_angstrom": [[9.808, 4.388, 6.271], [6.827, 3.411, 8.065], [8.427, 5.07, 11.475], [0.954, 9.727, 6.719], [6.502, 7.398, 5.723], [4.95, 6.653, 10.112], [2.98, 4.481, 9.416], [2.878, 5.903, 8.627], [8.502, 7.381, 10.082], [0.759, 0.532, 5.733], [5.803, 4.938, 6.275], [9.678, 7.114, 7.726], [5.074, 5.876, 12.679], [4.463, 0.918, 11.914], [9.866, 4.404, 7.886], [3.231, 8.413, 9.593], [9.199, 2.832, 16.408], [4.779, 7.23, 7.56], [6.358, 0.833, 6.707], [7.414, 1.107, 10.64], [8.28, 4.0, 5.877], [10.03, 7.358, 6.163], [0.396, 3.266, 5.778], [7.738, 0.859, 7.605], [5.978, 4.279, 10.618], [0.888, 8.255, 6.037], [6.811, 3.658, 6.468], [9.355, 6.334, 11.023], [2.28, 10.107, 11.339], [4.859, 0.7, 7.423], [0.056, 4.262, 9.343], [2.406, 7.63, 12.133], [4.055, 3.914, 14.111], [3.263, 0.778, 7.857], [5.808, 3.274, 9.329], [3.382, 4.789, 10.976], [3.914, 7.117, 8.903], [10.159, 9.804, 7.741], [5.446, 10.224, 12.38], [6.037, 6.415, 6.918], [4.265, 3.652, 8.884], [10.479, 0.515, 15.9], [6.163, 1.756, 9.801], [1.587, 3.747, 9.201], [4.902, 5.387, 11.126], [0.844, 1.93, 6.583], [7.196, 6.24, 8.076], [6.655, 10.052, 5.726], [10.175, 5.834, 5.597], [2.269, 2.179, 11.997], [0.047, 5.714, 10.087], [2.39, 1.992, 7.146], [9.92, 7.105, 12.288], [3.009, 1.068, 11.128], [7.415, 8.677, 6.12], [6.803, 10.359, 11.504], [9.85, 3.229, 10.365], [3.206, 1.078, 9.485], [9.21, 0.554, 8.252], [8.287, 7.394, 8.495], [10.114, 9.644, 15.173], [6.299, 2.237, 5.862], [8.869, 8.301, 5.475], [3.092, 8.745, 11.175], [10.222, 1.77, 7.783], [9.532, 3.424, 13.17], [7.838, 2.308, 11.632], [5.226, 4.998, 14.149], [7.6, 8.695, 7.762], [8.731, 0.548, 9.818], [2.43, 9.941, 7.387], [8.933, 3.509, 11.691], [2.98, 10.0, 19.839], [4.627, 4.988, 17.565], [6.215, 5.046, 19.892], [6.295, 8.979, 23.513], [5.498, 6.744, 17.116], [8.517, 9.608, 14.92], [2.797, 8.982, 23.515], [1.012, 3.589, 18.334], [8.603, 7.674, 18.482], [8.721, 7.038, 16.547], [6.865, 1.618, 15.784], [4.542, 6.576, 21.511], [7.742, 0.019, 17.746], [5.701, 10.053, 13.959], [4.54, 2.578, 23.087], [9.793, 6.54, 23.472], [1.044, 9.301, 21.702], [2.794, 3.727, 23.525], [7.249, 5.681, 17.196], [6.291, 1.285, 23.458], [1.72, 5.829, 16.884], [2.794, 10.416, 21.982], [1.036, 1.33, 21.502], [6.296, 10.416, 21.985], [4.54, 1.326, 21.501], [9.911, 5.263, 20.009], [9.795, 10.42, 21.988], [9.795, 8.984, 23.52], [9.764, 5.674, 17.616], [4.545, 9.299, 21.696], [8.044, 1.329, 21.506], [4.545, 7.832, 23.092], [1.082, 9.656, 19.099], [7.836, 9.228, 19.296], [1.041, 2.578, 23.092], [0.613, 2.217, 16.652], [6.288, 3.727, 23.515], [0.982, 5.616, 18.824], [8.15, 5.264, 19.037], [7.599, 2.039, 17.571], [8.046, 7.832, 23.092], [2.851, 5.203, 19.841], [6.292, 5.167, 21.991], [2.792, 5.168, 21.997], [4.547, 4.103, 19.228], [1.969, 9.728, 17.278], [1.044, 7.834, 23.097], [9.792, 1.288, 23.462], [6.038, 7.788, 19.012], [1.203, 7.705, 18.66], [4.76, 0.09, 17.195], [9.794, 5.17, 21.998], [8.047, 6.578, 21.51], [2.064, 7.802, 16.634], [8.275, 3.377, 18.838], [6.099, 10.287, 19.906], [8.044, 4.052, 21.705], [8.048, 9.301, 21.7], [3.263, 2.381, 19.439], [2.794, 6.539, 23.468], [9.702, 9.904, 19.869], [2.79, 1.285, 23.453], [1.043, 4.054, 21.71], [6.297, 6.537, 23.462], [6.777, 10.136, 15.673], [3.334, 8.832, 15.229], [4.539, 4.05, 21.7], [8.042, 2.581, 23.092], [9.791, 3.729, 23.524], [4.61, 0.85, 19.07], [5.738, 2.414, 18.575], [1.04, 6.581, 21.514], [0.775, 5.386, 15.354], [3.753, 7.617, 17.821], [2.535, 2.738, 13.926], [3.252, 10.484, 16.146], [8.55, 3.93, 14.772], [10.412, 8.298, 16.153], [4.543, 8.838, 12.023], [4.32, 7.958, 19.768], [4.804, 6.327, 15.092], [1.427, 2.386, 19.674], [1.102, 3.612, 15.123], [0.802, 7.775, 13.15], [9.48, 5.75, 15.044], [1.764, 6.797, 14.492], [0.511, 9.404, 13.855], [6.708, 4.513, 14.4], [6.814, 8.1, 16.264], [2.511, 1.522, 15.563], [3.779, 7.546, 13.8], [0.785, 1.115, 18.504]]}, "structure_after_r2SCAN": {"cell_angstrom": [10.5, 10.5, 29.0], "elements": "Si O O Si O O Si O O O O O O O O O O O Si Si O Si O O O O Si Si O O Si O O Si Si O Si O Si Si O O O O Si Si O O O O O O O Si Si O O O Si Si Si O O Si O O O Si O O O Si O O O O Hf O O O O Hf O O O O Hf O O O O O O Hf O Hf O O Hf O O O O Hf Hf Hf Hf Hf O Hf Hf Hf Hf O Hf Hf Hf O Hf O O O O Hf O Hf O O O O O O O O O O Hf O O Hf O Hf O O Ga O Sc Ga Sc O O Sc O Ga O Ga O O O O O O Sc O", "tags": "00100110100011011001000010011011101100100111100001101101110010010111010111121121111211222212122221221222112121112122112211122111221212221122211211111111111111111111", "positions_angstrom": [[9.808, 4.388, 6.271], [6.827, 3.411, 8.065], [8.449, 5.051, 11.465], [0.954, 9.727, 6.719], [6.502, 7.398, 5.723], [4.974, 6.658, 10.078], [2.982, 4.481, 9.419], [2.878, 5.903, 8.627], [8.49, 7.363, 10.078], [0.759, 0.532, 5.733], [5.803, 4.938, 6.275], [9.678, 7.114, 7.726], [5.216, 5.889, 12.578], [4.446, 0.92, 11.948], [9.866, 4.404, 7.886], [3.264, 8.444, 9.545], [9.522, 2.808, 16.217], [4.779, 7.23, 7.56], [6.358, 0.833, 6.707], [7.421, 1.107, 10.612], [8.28, 4.0, 5.877], [10.03, 7.358, 6.163], [0.396, 3.266, 5.778], [7.738, 0.859, 7.605], [6.021, 4.263, 10.578], [0.888, 8.255, 6.037], [6.811, 3.658, 6.468], [9.365, 6.318, 11.0], [2.294, 10.104, 11.311], [4.859, 0.7, 7.423], [0.063, 4.248, 9.331], [2.468, 7.55, 11.99], [4.292, 3.852, 13.905], [3.263, 0.778, 7.857], [5.807, 3.256, 9.311], [3.422, 4.797, 10.969], [3.914, 7.117, 8.903], [10.159, 9.804, 7.741], [5.473, 10.225, 12.334], [6.037, 6.415, 6.918], [4.265, 3.652, 8.884], [10.725, 0.494, 15.668], [6.156, 1.742, 9.782], [1.596, 3.739, 9.198], [4.955, 5.377, 11.058], [0.844, 1.93, 6.583], [7.196, 6.24, 8.076], [6.655, 10.052, 5.726], [10.175, 5.834, 5.597], [2.276, 2.227, 11.861], [0.057, 5.697, 10.069], [2.39, 1.992, 7.146], [9.958, 7.137, 12.213], [3.019, 1.057, 11.095], [7.415, 8.677, 6.12], [6.794, 10.336, 11.415], [9.837, 3.203, 10.319], [3.245, 1.066, 9.47], [9.21, 0.554, 8.252], [8.287, 7.394, 8.495], [10.449, 9.572, 15.036], [6.299, 2.237, 5.862], [8.869, 8.301, 5.475], [3.112, 8.751, 11.127], [10.222, 1.77, 7.783], [9.624, 3.388, 13.099], [7.839, 2.298, 11.615], [5.425, 4.959, 14.001], [7.6, 8.695, 7.762], [8.744, 0.543, 9.812], [2.43, 9.941, 7.387], [8.95, 3.487, 11.659], [3.339, 9.935, 19.579], [5.068, 4.752, 17.263], [6.573, 4.904, 19.605], [6.648, 8.816, 23.207], [5.815, 6.571, 16.869], [8.835, 9.224, 15.002], [3.15, 8.818, 23.209], [1.34, 3.535, 18.088], [9.037, 7.592, 18.142], [8.982, 7.206, 16.149], [7.241, 1.557, 15.635], [4.895, 6.413, 21.205], [8.071, -0.076, 17.572], [5.879, 10.096, 13.882], [4.893, 2.415, 22.781], [10.146, 6.377, 23.166], [1.397, 9.138, 21.396], [3.146, 3.564, 23.218], [7.693, 5.671, 16.822], [6.644, 1.122, 23.152], [2.286, 5.772, 16.753], [3.147, 10.253, 21.675], [1.389, 1.167, 21.196], [6.649, 10.253, 21.679], [4.892, 1.162, 21.195], [10.219, 5.223, 19.676], [10.148, 10.257, 21.682], [10.148, 8.82, 23.214], [10.302, 5.707, 17.177], [4.898, 9.136, 21.39], [8.397, 1.166, 21.2], [4.898, 7.669, 22.785], [1.452, 9.6, 18.838], [8.206, 9.072, 19.034], [1.394, 2.415, 22.786], [0.919, 2.191, 16.422], [6.641, 3.564, 23.208], [1.388, 5.576, 18.624], [8.454, 5.357, 18.716], [8.006, 1.968, 17.4], [8.399, 7.669, 22.786], [3.219, 5.011, 19.565], [6.645, 5.004, 21.685], [3.145, 5.004, 21.691], [4.927, 3.934, 18.949], [2.414, 9.715, 17.08], [1.397, 7.671, 22.791], [10.145, 1.124, 23.156], [6.591, 7.472, 18.814], [1.603, 7.654, 18.457], [5.131, 0.022, 16.846], [10.147, 5.007, 21.692], [8.4, 6.415, 21.204], [2.443, 7.739, 16.454], [8.565, 3.461, 18.52], [6.322, 9.952, 19.578], [8.397, 3.889, 21.399], [8.401, 9.138, 21.393], [3.597, 2.224, 19.09], [3.147, 6.376, 23.162], [10.05, 9.772, 19.595], [3.143, 1.122, 23.147], [1.396, 3.89, 21.404], [6.65, 6.373, 23.156], [7.002, 10.092, 15.551], [3.594, 8.776, 14.98], [4.892, 3.886, 21.394], [8.395, 2.418, 22.786], [10.144, 3.566, 23.218], [4.931, 0.701, 18.757], [6.13, 2.23, 18.41], [1.393, 6.418, 21.208], [0.915, 5.376, 15.503], [4.224, 7.589, 17.654], [2.699, 2.793, 13.746], [3.568, 10.45, 15.816], [8.761, 4.024, 14.712], [10.878, 8.285, 16.039], [4.564, 8.85, 11.981], [4.898, 7.946, 19.522], [4.978, 6.26, 14.956], [1.768, 2.304, 19.381], [1.334, 3.655, 14.997], [0.906, 7.616, 13.088], [9.717, 5.863, 14.758], [1.97, 6.721, 14.396], [0.716, 9.321, 13.657], [6.912, 4.507, 14.234], [6.965, 8.057, 16.074], [2.78, 1.5, 15.323], [3.87, 7.396, 13.612], [1.027, 1.05, 18.255]]}, "run_times": ["melt and quench of 2 cells with the learned potential PET-MAD, 64 runs (164 atoms): 2,582 to 6,351 s each on 4 vCPUs (AMD EPYC, Intel Xeon).", "r²SCAN relaxation, 127 runs (164 atoms): 113 to 1,102 s each on 16 vCPUs (AMD EPYC, Intel Xeon).", "HSE06 single point, 4 runs (164 atoms): 692 to 893 s each on 16 vCPUs (AMD EPYC, Intel Xeon)."]}